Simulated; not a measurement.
{"what": "Modifying a surface, as before an etch: H replaced by Cl, on Si₀.₅Ge₀.₅(100)-(2×1), with one H on each dimer atom", "coverage": "8 exchanges in the cell, which is 6.5 per nm², or 1 for each (1×1) cell of the unreconstructed face", "series": "The coverage changes, through 1, 2, 4, 6 and 8 in the cell.", "method": "Plane-wave PAW DFT in our DFT code, with a smooth cutoff centred on 570 eV, a Γ-centred 3×3 mesh, a dipole correction, and Gaussian smearing of 0.02 eV, extrapolated to zero. Slabs and gases were relaxed in r²SCAN+rVV10. RPBE, rev-vdW-DF2 and HSE06 are single points on the r²SCAN+rVV10 structures and lattice, and of those only rev-vdW-DF2 has dispersion. The cell keeps the untreated lattice, so a modified layer can be strained. Energies have no zero-point, thermal or spin–orbit terms, and none is a barrier. Each slab's energy had a search for lower electronic states, spin-polarised ones included (a lighter one in HSE06). Each gas is the lowest of a few shapes, in each functional's own lowest spin, which needn't be the measured ground state.", "starting_surface": "Ge₂₈H₂₄Si₂₈, over 122.5 Å². The slab was cut from the bulk crystal, with 7 atomic layers and an H-capped back. The lowest 2 layers and their H are held. The alloy is one random arrangement, with each layer half Ge and every dimer Si–Ge, whereas Ge gathers at a real face.", "search": "Basin hopping with short anneals, on the learned potentials PET-MAD-XS and PET-MAD-S (1.6), which have no spin, tried 7,643 structures, with the added atoms on the surface, in its bonds and beneath it. The surface's own atoms could move, but none was added or lost beyond the exchange, which fixes only the net composition. A structure didn't count if a molecule had come off (but for a hydride that hydrogen bonds hold), if two like added atoms had bonded, if one lay among the held atoms, or if it stood over 6 Å above the starting top. Nor did a plain overlayer beneath which Si and Ge had changed places, though in r²SCAN+rVV10 two such exchanges together lowered the bare face's mean reaction energies with H, F, Cl and Br by 1 to 14% (0.06 to 0.77 eV a cell). DFT calculated 16 of them and relaxed 2, with PET-MAD-S choosing the optimiser's steps. The lowest in this cell needn't be the real surface's form, nor one that it can reach.", "known_errors": "This kind's check against measurements passed for structures, and missed for energies and levels. In r²SCAN+rVV10, 25 bond lengths of adatoms on metals, Si and Ge were off by a mean 1.3% (0.03 Å), and the commonest site was right in all 30 layers, though for I on Ni(100) the lowest structure was a rebuilt one, and not the measured overlayer. It overbound H, O, Cl and I on metals by a mean 12% of the bond to the free atom (0.41 eV in 14 cases, against a mark of 8%), and by 28% in the four with a halogen. On those 14, rev-vdW-DF2 erred by 12% and RPBE by 5%. They take the lowest calculated coverage, which can be below the measured one. In r²SCAN+rVV10, eight changes of a work function, ionisation energy or electron affinity were off by a mean 38% (0.51 eV, against a mark of 25%), and 11 of 12 measured signs were right. The largest error was 87% (2.6 eV), for O on diamond, where the search found a rebuilt layer that the real surface needn't have. No binding energy was checked on a semiconductor. Against nine measured enthalpies of reactions among main-group gases, the bare electronic energies were off by a mean 2% (0.16 eV) in r²SCAN+rVV10, 8% in RPBE, 5% in rev-vdW-DF2 and 2% in HSE06. Against four of tungsten's fluorides, which also lack spin–orbit coupling, r²SCAN+rVV10 overbound by a mean 7% (0.9 eV). Removal energies haven't been checked against measurements, and aren't etch rates. They can jump by several eV between coverages, with how well the hole heals. Of about 1,600 whose remaining atoms another calculation also reached, a fifth were over 10% lower with the rest in its lowest known form. RPBE's removal energies can be far below the others'. In one test each on Si, TiN and HfO₂, relaxing the slabs in RPBE at its own volume raised them by 1, 5 and 19% (up to 0.65 eV), which closed under a fifth of that difference. A second search, twice as hard and from another seed, ended over 0.05 eV a cell above or below the first in 3 of 78 plain overlayers, and in 33 of 76 rebuilt layers. Those 33 differed by a median 3% of the mean reaction energy (0.04 eV), and four by over 10%. On the same structures and one k-point, VASP differed from our DFT code by a mean 0.7% in both 173 reaction energies (0.01 eV) and 100 removal energies (0.03 eV).", "lowest_structure_in_r²SCAN+rVV10": "The added atoms lie on the surface, and break none of its back bonds.", "reaction_energies_eV (negative is downhill)": [{"reaction": "H(surface) + HCl(g) → Cl(surface) + H₂(g)", "mean_from_the_starting_surface": {"r²SCAN+rVV10": -0.71, "RPBE": -0.5, "rev-vdW-DF2": -0.72, "HSE06": -0.5}, "methods_on_its_sign": "they agree", "mean_from_6_to_8_in_the_cell": {"r²SCAN+rVV10": -0.55, "RPBE": -0.32, "rev-vdW-DF2": -0.57, "HSE06": -0.33}}, {"reaction": "H(surface) + 1/2 Cl₂(g) → Cl(surface) + 1/2 H₂(g)", "mean_from_the_starting_surface": {"r²SCAN+rVV10": -1.67, "RPBE": -1.41, "rev-vdW-DF2": -1.58, "HSE06": -1.48}, "methods_on_its_sign": "they agree"}], "taking_off_an_atom": {"about": "The energy to take one atom of the surface into the gas, alone or with ligands from within 5 Å. PET-MAD-S ranked up to 12 unlike atoms that have enough within that reach, mostly with only their own and the nearest others, and DFT relaxed what the easiest of those left behind. That had no further search, so each value is an upper bound on its reaction's energy in this cell. A lone atom was taken from a modified site. Bonds and moves are net changes, since a like atom can drop into the hole. Only these products were tried.", "from_this_surface": [{"leaves_as": "SiCl(g)", "its_unpaired_electrons_in_r²SCAN+rVV10": 1, "energy_eV": {"r²SCAN+rVV10": 5.52, "RPBE": 4.17, "rev-vdW-DF2": 4.82, "HSE06": 5.25}, "methods_on_the_sign": "they agree", "bonds_cut": {"Ge–Si": 3}, "its_ligands": "It had 1 of its 1 ligand already.", "atoms_tried": 7, "largest_move_of_the_rest_Å": 1.08, "with_the_rest_in_its_lowest_known_form": {"about": "Another calculation reached a lower structure of the remaining atoms, from another starting surface on the same held atoms. Getting there from this one may take several hops, which weren't calculated.", "energy_eV": {"r²SCAN+rVV10": 4.73, "RPBE": 3.85, "rev-vdW-DF2": 4.16, "HSE06": 4.57}}}, {"leaves_as": "GeCl(g)", "its_unpaired_electrons_in_r²SCAN+rVV10": 1, "energy_eV": {"r²SCAN+rVV10": 5.09, "RPBE": 3.71, "rev-vdW-DF2": 4.44, "HSE06": 4.81}, "methods_on_the_sign": "they agree", "bonds_cut": {"Ge–Ge": 2, "Ge–Si": 1}, "its_ligands": "It had 1 of its 1 ligand already.", "atoms_tried": 7, "largest_move_of_the_rest_Å": 0.95, "with_the_rest_in_its_lowest_known_form": {"about": "Another calculation reached a lower structure of the remaining atoms, from another starting surface on the same held atoms. Getting there from this one may take several hops, which weren't calculated.", "energy_eV": {"r²SCAN+rVV10": 4.63, "RPBE": 3.31, "rev-vdW-DF2": 3.96, "HSE06": 4.39}}}, {"leaves_as": "SiCl₄(g)", "its_unpaired_electrons_in_r²SCAN+rVV10": 0, "energy_eV": {"r²SCAN+rVV10": 3.44, "RPBE": 1.58, "rev-vdW-DF2": 2.67, "HSE06": 2.82}, "methods_on_the_sign": "they agree", "bonds_cut": {"Ge–Si": 3, "Ge–Cl": 3}, "its_ligands": "It had 1 of its 4 ligands, and took 3 from other atoms.", "atoms_tried": 4, "largest_move_of_the_rest_Å": 0.57}, {"leaves_as": "GeCl₄(g)", "its_unpaired_electrons_in_r²SCAN+rVV10": 0, "energy_eV": {"r²SCAN+rVV10": 7.02, "RPBE": 5.11, "rev-vdW-DF2": 6.21, "HSE06": 6.33}, "methods_on_the_sign": "they agree", "bonds_cut": {"Ge–Ge": 2, "Ge–Si": 1, "Si–Cl": 3}, "its_ligands": "It had 1 of its 4 ligands, and took 3 from other atoms.", "atoms_tried": 4, "largest_move_of_the_rest_Å": 0.71, "with_the_rest_in_its_lowest_known_form": {"about": "Another calculation reached a lower structure of the remaining atoms, from another starting surface on the same held atoms. Getting there from this one may take several hops, which weren't calculated.", "energy_eV": {"r²SCAN+rVV10": 5.35, "RPBE": 3.54, "rev-vdW-DF2": 4.61, "HSE06": 4.69}}}], "from_the_starting_surface": [{"leaves_as": "SiH(g)", "its_unpaired_electrons_in_r²SCAN+rVV10": 1, "energy_eV": {"r²SCAN+rVV10": 6.18, "RPBE": 5.19, "rev-vdW-DF2": 5.57, "HSE06": 5.98}, "methods_on_the_sign": "they agree", "bonds_cut": {"Ge–Si": 2, "Si–Si": 1, "Si–H": 1, "Ge–H": 1}, "net_bonds_gained_by_the_rest": {"Si–H": 1}, "its_ligands": "It had 1 of its 1 ligand, but by the net change it left 1 of those behind, and took 1 from other atoms.", "atoms_tried": 10, "largest_move_of_the_rest_Å": 1.93}, {"leaves_as": "GeH(g)", "its_unpaired_electrons_in_r²SCAN+rVV10": 1, "energy_eV": {"r²SCAN+rVV10": 5.93, "RPBE": 4.78, "rev-vdW-DF2": 5.34, "HSE06": 5.79}, "methods_on_the_sign": "they agree", "bonds_cut": {"Ge–Ge": 2, "Ge–Si": 1}, "its_ligands": "It had 1 of its 1 ligand already.", "atoms_tried": 10, "largest_move_of_the_rest_Å": 1.14, "with_the_rest_in_its_lowest_known_form": {"about": "Another calculation reached a lower structure of the remaining atoms, from another starting surface on the same held atoms. Getting there from this one may take several hops, which weren't calculated.", "energy_eV": {"r²SCAN+rVV10": 5.74, "RPBE": 4.57, "rev-vdW-DF2": 5.11, "HSE06": 5.59}}}]}, "the_modified_layer": {"about": "All in r²SCAN+rVV10, as means over each group. For the surface's own atoms, two numbers are the values before and after the modification. Bonds are judged by distance. A back bond joins two of the starting surface's atoms, other than H and terminal groups, and counts as broken once it's 25% longer or another atom has gone into it. ICOHP (more negative for a stronger covalent bond, and not a bond energy) and the bond order ICOBI come from our DFT code's own, still provisional projection, and compare only between bonds of the same elements. Bader's charges are left out where their basins are in doubt. Löwdin's depend on the projection, and show only trends.", "added_atoms": [{"atoms": "4 Cl, bonded to 1 Si", "height_over_those_Å": 1.92, "Bader_charge_e": -0.75, "Löwdin_charge_e": -0.17, "Cl–Si": {"length_Å": 2.046, "ICOHP_eV": -7.47, "ICOBI": 0.94}}, {"atoms": "4 Cl, bonded to 1 Ge", "height_over_those_Å": 2.03, "Bader_charge_e": -0.53, "Löwdin_charge_e": -0.22, "Cl–Ge": {"length_Å": 2.163, "ICOHP_eV": -6.39, "ICOBI": 0.89}}], "lowest_and_highest_added_atom_over_the_starting_top_Å": [0.39, 0.57], "mean_distance_to_the_nearest_like_added_atom_Å": {"Cl": 3.81}, "the_surface's_atoms": [{"atoms": "4 Ge, bonded to 1 Cl of the added atoms", "rise_Å": -0.03, "Bader_charge_e": [0.14, 0.35], "change_of_Löwdin_charge_e": 0.22, "back_bonds_an_atom": {"before": 3.0, "kept": 3.0}, "kept_back_bonds": {"to": "Ge, Si", "length_Å": [2.431, 2.439], "ICOHP_eV": [-5.16, -5.08], "ICOBI": [0.913, 0.851]}}, {"atoms": "4 Si, bonded to 1 Cl of the added atoms", "rise_Å": 0.01, "Bader_charge_e": [0.86, 0.94], "change_of_Löwdin_charge_e": 0.23, "back_bonds_an_atom": {"before": 3.0, "kept": 3.0}, "kept_back_bonds": {"to": "Ge, Si", "length_Å": [2.398, 2.402], "ICOHP_eV": [-5.32, -5.25], "ICOBI": [0.924, 0.86]}}], "broken_back_bonds_in_the_cell": 0}, "levels_eV": {"about": "The edges are the highest filled and lowest empty levels on the mesh, from the vacuum over the top face. The whole slab's are often states of its untreated back, so the upper half's take only levels with a third or more of their weight above about the starting slab's middle, and can jump by 1 eV or more as a level crosses that share. They are a thin slab's, which may be surface states, and aren't the bulk's ionisation energy or electron affinity.", "edges": {"r²SCAN+rVV10": {"before": {"whole_slab": [-5.04, -3.58], "upper_half": [-5.04, -3.58]}, "after": {"whole_slab": [-6.29, -5.0], "upper_half": [-6.29, -5.0]}}, "HSE06": {"before": {"whole_slab": [-5.24, -3.4], "upper_half": [-5.24, -3.4]}, "after": {"whole_slab": [-6.58, -4.9], "upper_half": [-6.58, -4.9]}}}, "rise_of_the_vacuum_level_over_the_held_atoms'_potential": {"r²SCAN+rVV10": 1.35, "RPBE": 1.27, "rev-vdW-DF2": 1.28, "HSE06": 1.44}}, "other_structures": {"others_that_r²SCAN+rVV10_relaxed_to_within_0.01_to_0.2_eV_a_cell": 0, "some_with_other_sites_or_bonds (which needn't be the next lowest)": [{"r²SCAN+rVV10_energy_above_this_one_eV_a_cell": 0.54, "added_atoms": "4 Cl bonded to 1 Si; 3 Cl bonded to 1 Ge; 1 Cl bonded to 1 Ge and 1 Si. Broken bonds of the surface's own: 1."}]}, "structure": {"about": "Relaxed in r²SCAN+rVV10, in Cartesian Å, and without its 54 deepest atoms.", "cell": [[11.067, 0.0, 0.0], [0.0, 11.067, 0.0], [0.0, 0.0, 30.0]], "added": ["Cl 8.28 2.84 13.17", "Cl 2.72 2.69 13.15", "Cl 2.76 8.39 13.14", "Cl 8.26 8.32 13.11", "Cl 11.02 5.53 13.07", "Cl 5.50 11.00 13.05", "Cl 5.56 5.63 13.04", "Cl 11.05 0.07 12.99"], "others": ["Si 10.55 6.03 11.15", "Ge 7.76 3.33 11.13", "Si 5.01 0.45 11.13", "Si 6.04 5.10 11.13", "Ge 3.27 2.18 11.12", "Ge 2.25 8.88 11.10", "Ge 8.82 7.78 11.09", "Si 0.48 10.61 11.08", "Ge 4.22 4.10 9.94", "Ge 6.83 1.42 9.93", "Ge 1.30 6.96 9.92", "Si 9.77 9.63 9.90", "Ge 9.65 4.23 9.86", "Si 6.97 6.85 9.85", "Si 4.10 9.77 9.85", "Si 1.44 1.30 9.83", "Si 5.54 8.31 8.63", "Ge 8.34 11.06 8.62"]}, "run_times": ["r²SCAN+rVV10 relaxation of the starting surface in our DFT code, with other functionals' single points (80 atoms): 508 s on 16 vCPUs (AMD EPYC).", "r²SCAN+rVV10 relaxations of a gas in our DFT code, with other functionals' single points, 9 runs (2 to 5 atoms): 29 to 682 s each on 8 vCPUs (AMD EPYC).", "relaxations with the treatment undone, on the learned potential PET-MAD-S (1.6): 144 s on 16 vCPUs (AMD EPYC).", "r²SCAN+rVV10 relaxations of the surfaces that products leave behind, in our DFT code, with other functionals' single points, 2 runs (78 atoms): 1,415 to 5,459 s each on 16 vCPUs (AMD EPYC).", "HSE06 single points in our DFT code, from r²SCAN+rVV10's states (80 atoms): 94 s on one H200.", "HSE06 single points in our DFT code, from r²SCAN+rVV10's states (78 atoms): 52 s on one H100.", "basin hopping on the learned potentials PET-MAD-XS and PET-MAD-S (1.6), 2 runs (80 atoms): 1,391 to 1,447 s each on 16 vCPUs (AMD EPYC).", "r²SCAN+rVV10 relaxations of a coverage's candidates in our DFT code, with other functionals' single points (80 atoms): 2,840 s on 16 vCPUs (Intel Xeon).", "r²SCAN+rVV10 relaxations of the surfaces that products leave behind, in our DFT code, with other functionals' single points (78 atoms): 6,898 s on 32 vCPUs (AMD EPYC).", "HSE06 single points in our DFT code, from r²SCAN+rVV10's states (80 atoms): 11,647 s on 32 vCPUs (Intel Xeon).", "a look for atoms to remove, on the learned potential PET-MAD-S (1.6): 98 s on 32 vCPUs (AMD EPYC 9755)."]}